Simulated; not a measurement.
{"series": "A molecule breaks one of its bonds on a bare surface (the surface: bare GaP(110))", "what_changes": "the etchant", "about": "These values are gathered from the members' own records, and the series may have further members that aren't given here. A pair of members is compared in the methods that have both. The methods disagree on it if two put it in opposite orders, each by more than any stated margin, and it's otherwise too close to tell if one is within that margin. Signs are counted likewise. A percentage is null where the mean size is within the margin. Agreement between methods doesn't show that they're right.", "quantities": [{"quantity": "the barrier from the lowest earlier minimum on the surface to the saddle, in eV", "methods_and_checks": ["Plane-wave PAW DFT on slabs in the DFT code, with no zero-point terms. A learned potential proposed the structures, r²SCAN+rVV10 converged them, and any other method is a single point on those. This sort of step hasn't been checked against measurements. Where 17 saddles from the same search were set against experiments, mostly for small molecules on silicon and metals, r²SCAN+rVV10's energy from the gas was off by 0.38 eV on average (70% of their mean size), and too low in 16. RPBE has no dispersion term, so can put a state that dispersion binds, as it does a large adsorbed molecule, far too high. The methods' agreement is therefore also counted without it."], "members": [{"member": "Br₂", "note": "A path with no barrier was found."}, {"member": "CCl₄", "note": "Its path leads to CCl₃ (near the surface, with no covalent bond to it) + Cl (on 1 Ga), in a form 2.04 eV above the lowest product found in r²SCAN+rVV10. The barrier to that one wasn't calculated.", "r²SCAN+rVV10": 0.46, "HSE06-D3(BJ)": 0.74, "rev-vdW-DF2": 0.44, "RPBE": 0.62}, {"member": "CF₃I", "note": "Its own record lists a doubt. Its path leads to CF₂ (on 1 Ga) + F (on 1 Ga) + I (on 1 P), in a form 1.63 eV above the lowest product found in r²SCAN+rVV10. The barrier to that one wasn't calculated.", "r²SCAN+rVV10": 1.32, "HSE06-D3(BJ)": 1.55, "rev-vdW-DF2": 1.19, "RPBE": 1.45, "ωB97M-V": 1.59}, {"member": "CF₄", "note": "Its own record lists a doubt. Its path leads to CF₃ (near the surface, with no covalent bond to it) + F (on 1 Ga), in a form 2.71 eV above the lowest product found in r²SCAN+rVV10. The barrier to that one wasn't calculated.", "r²SCAN+rVV10": 2.03, "HSE06-D3(BJ)": 2.45, "rev-vdW-DF2": 1.93, "RPBE": 1.97}, {"member": "CHF₃", "r²SCAN+rVV10": 1.19, "HSE06-D3(BJ)": 1.45, "rev-vdW-DF2": 1.21, "RPBE": 1.54, "ωB97M-V": 1.48}, {"member": "CH₂F₂", "r²SCAN+rVV10": 0.83, "HSE06-D3(BJ)": 1.02, "rev-vdW-DF2": 0.84, "RPBE": 1.07, "ωB97M-V": 1.11}, {"member": "CH₃Cl", "r²SCAN+rVV10": 0.66, "HSE06-D3(BJ)": 0.78, "rev-vdW-DF2": 0.65, "RPBE": 0.83, "ωB97M-V": 0.94}, {"member": "COF₂", "r²SCAN+rVV10": 0.08, "HSE06-D3(BJ)": 0.18, "rev-vdW-DF2": 0.05, "RPBE": 0.16, "ωB97M-V": 0.22}, {"member": "ClF₃", "note": "A path with no barrier was found."}, {"member": "Cl₂", "note": "A path with no barrier was found."}, {"member": "F₂", "note": "A path with no barrier was found."}, {"member": "NF₃", "r²SCAN+rVV10": 0.13, "HSE06-D3(BJ)": 0.37, "rev-vdW-DF2": 0.1, "RPBE": 0.22, "ωB97M-V": 0.37}, {"member": "PF₃", "r²SCAN+rVV10": 0.59, "HSE06-D3(BJ)": 0.65, "rev-vdW-DF2": 0.47, "RPBE": 0.68, "ωB97M-V": 0.7}, {"member": "SF₄", "note": "A path with no barrier was found."}, {"member": "SF₆", "note": "Its value was withheld."}, {"member": "SOCl₂", "r²SCAN+rVV10": 0.07, "HSE06-D3(BJ)": 0.17, "rev-vdW-DF2": 0.01, "RPBE": -0.01}, {"member": "XeF₂", "note": "A path with no barrier was found."}], "agreement": {"margin": 0.03, "all methods but RPBE": {"on_each_member's_sign": {"agree": 9, "disagree": 0, "too_close_to_tell": 1}, "on_each_pair's_order": {"agree": 42, "disagree": 1, "too_close_to_tell": 2}}, "all methods": {"on_each_member's_sign": {"agree": 9, "disagree": 0, "too_close_to_tell": 1}, "on_each_pair's_order": {"agree": 42, "disagree": 2, "too_close_to_tell": 1}}, "HSE06-D3(BJ) against r²SCAN+rVV10": {"on_each_member's_sign": {"agree": 10, "disagree": 0}, "on_each_pair's_order": {"agree": 43, "disagree": 1, "too_close_to_tell": 1}, "mean_difference": 0.2, "mean_absolute_difference_as_percent_of_the_mean_size": 27.2, "mean_absolute_difference_in_changes_between_members_as_percent_of_their_mean_size": 17.4}, "rev-vdW-DF2 against r²SCAN+rVV10": {"on_each_member's_sign": {"agree": 9, "disagree": 0, "too_close_to_tell": 1}, "on_each_pair's_order": {"agree": 42, "disagree": 0, "too_close_to_tell": 3}, "mean_difference": -0.047, "mean_absolute_difference_as_percent_of_the_mean_size": 7.2, "mean_absolute_difference_in_changes_between_members_as_percent_of_their_mean_size": 8.6}, "ωB97M-V against r²SCAN+rVV10": {"on_each_member's_sign": {"agree": 7, "disagree": 0}, "on_each_pair's_order": {"agree": 21, "disagree": 0}, "mean_difference": 0.23, "mean_absolute_difference_as_percent_of_the_mean_size": 33.5, "mean_absolute_difference_in_changes_between_members_as_percent_of_their_mean_size": 14.1}, "RPBE against r²SCAN+rVV10": {"on_each_member's_sign": {"agree": 9, "disagree": 0, "too_close_to_tell": 1}, "on_each_pair's_order": {"agree": 43, "disagree": 1, "too_close_to_tell": 1}, "mean_difference": 0.117, "mean_absolute_difference_as_percent_of_the_mean_size": 19.7, "mean_absolute_difference_in_changes_between_members_as_percent_of_their_mean_size": 20.3}}}, {"quantity": "the largest rise on the whole way from the reactants to the products, any desorption included, in eV", "methods_and_checks": ["Plane-wave PAW DFT on slabs in the DFT code, with no zero-point terms. A learned potential proposed the structures, r²SCAN+rVV10 converged them, and any other method is a single point on those. This sort of step hasn't been checked against measurements. Where 17 saddles from the same search were set against experiments, mostly for small molecules on silicon and metals, r²SCAN+rVV10's energy from the gas was off by 0.38 eV on average (70% of their mean size), and too low in 16. RPBE has no dispersion term, so can put a state that dispersion binds, as it does a large adsorbed molecule, far too high. The methods' agreement is therefore also counted without it."], "members": [{"member": "Br₂", "note": "A path with no barrier was found. The rise from the adsorbed complex is unknown."}, {"member": "CCl₄", "note": "Its path leads to CCl₃ (near the surface, with no covalent bond to it) + Cl (on 1 Ga), in a form 2.04 eV above the lowest product found in r²SCAN+rVV10. The barrier to that one wasn't calculated.", "r²SCAN+rVV10": 0.46, "HSE06-D3(BJ)": 0.74, "rev-vdW-DF2": 0.44, "RPBE": 0.9}, {"member": "CF₃I", "note": "Its own record lists a doubt. Its path leads to CF₂ (on 1 Ga) + F (on 1 Ga) + I (on 1 P), in a form 1.63 eV above the lowest product found in r²SCAN+rVV10. The barrier to that one wasn't calculated.", "r²SCAN+rVV10": 1.32, "HSE06-D3(BJ)": 1.55, "rev-vdW-DF2": 1.19, "RPBE": 1.49, "ωB97M-V": 1.59}, {"member": "CF₄", "note": "Its own record lists a doubt. Its path leads to CF₃ (near the surface, with no covalent bond to it) + F (on 1 Ga), in a form 2.71 eV above the lowest product found in r²SCAN+rVV10. The barrier to that one wasn't calculated.", "r²SCAN+rVV10": 2.03, "HSE06-D3(BJ)": 2.45, "rev-vdW-DF2": 1.93, "RPBE": 2.15}, {"member": "CHF₃", "r²SCAN+rVV10": 1.19, "HSE06-D3(BJ)": 1.45, "rev-vdW-DF2": 1.21, "RPBE": 1.66, "ωB97M-V": 1.48}, {"member": "CH₂F₂", "r²SCAN+rVV10": 0.83, "HSE06-D3(BJ)": 1.02, "rev-vdW-DF2": 0.84, "RPBE": 1.18, "ωB97M-V": 1.11}, {"member": "CH₃Cl", "r²SCAN+rVV10": 0.66, "HSE06-D3(BJ)": 0.78, "rev-vdW-DF2": 0.65, "RPBE": 0.89, "ωB97M-V": 0.94}, {"member": "COF₂", "r²SCAN+rVV10": 0.08, "HSE06-D3(BJ)": 0.18, "rev-vdW-DF2": 0.05, "RPBE": 0.26, "ωB97M-V": 0.22}, {"member": "ClF₃", "note": "No saddle was found. Its own record lists a doubt.", "r²SCAN+rVV10": 0.0}, {"member": "Cl₂", "note": "A path with no barrier was found. The rise from the adsorbed complex is unknown."}, {"member": "F₂", "note": "No saddle was found.", "r²SCAN+rVV10": 0.0}, {"member": "NF₃", "r²SCAN+rVV10": 0.13, "HSE06-D3(BJ)": 0.37, "rev-vdW-DF2": 0.1, "RPBE": 0.44, "ωB97M-V": 0.37}, {"member": "PF₃", "r²SCAN+rVV10": 0.59, "HSE06-D3(BJ)": 0.65, "rev-vdW-DF2": 0.47, "RPBE": 0.82, "ωB97M-V": 0.7}, {"member": "SF₄", "note": "No saddle was found. Its own record lists a doubt.", "r²SCAN+rVV10": 0.0}, {"member": "SF₆", "note": "Its value was withheld."}, {"member": "SOCl₂", "r²SCAN+rVV10": 0.07, "HSE06-D3(BJ)": 0.17, "rev-vdW-DF2": 0.01, "RPBE": 0.19}, {"member": "XeF₂", "note": "No saddle was found.", "r²SCAN+rVV10": 0.0}], "agreement": {"margin": 0.03, "all methods but RPBE": {"on_each_member's_sign": {"agree": 9, "disagree": 0, "too_close_to_tell": 1}, "on_each_pair's_order": {"agree": 42, "disagree": 1, "too_close_to_tell": 2}}, "all methods": {"on_each_member's_sign": {"agree": 9, "disagree": 0, "too_close_to_tell": 1}, "on_each_pair's_order": {"agree": 41, "disagree": 2, "too_close_to_tell": 2}}, "HSE06-D3(BJ) against r²SCAN+rVV10": {"on_each_member's_sign": {"agree": 10, "disagree": 0}, "on_each_pair's_order": {"agree": 43, "disagree": 1, "too_close_to_tell": 1}, "mean_difference": 0.2, "mean_absolute_difference_as_percent_of_the_mean_size": 27.2, "mean_absolute_difference_in_changes_between_members_as_percent_of_their_mean_size": 17.4}, "rev-vdW-DF2 against r²SCAN+rVV10": {"on_each_member's_sign": {"agree": 9, "disagree": 0, "too_close_to_tell": 1}, "on_each_pair's_order": {"agree": 42, "disagree": 0, "too_close_to_tell": 3}, "mean_difference": -0.047, "mean_absolute_difference_as_percent_of_the_mean_size": 7.2, "mean_absolute_difference_in_changes_between_members_as_percent_of_their_mean_size": 8.6}, "ωB97M-V against r²SCAN+rVV10": {"on_each_member's_sign": {"agree": 7, "disagree": 0}, "on_each_pair's_order": {"agree": 21, "disagree": 0}, "mean_difference": 0.23, "mean_absolute_difference_as_percent_of_the_mean_size": 33.5, "mean_absolute_difference_in_changes_between_members_as_percent_of_their_mean_size": 14.1}, "RPBE against r²SCAN+rVV10": {"on_each_member's_sign": {"agree": 10, "disagree": 0}, "on_each_pair's_order": {"agree": 41, "disagree": 2, "too_close_to_tell": 2}, "mean_difference": 0.262, "mean_absolute_difference_as_percent_of_the_mean_size": 35.6, "mean_absolute_difference_in_changes_between_members_as_percent_of_their_mean_size": 20.4}}}, {"quantity": "the saddle's energy from the gas, in eV", "methods_and_checks": ["Plane-wave PAW DFT on slabs in the DFT code, with no zero-point terms. A learned potential proposed the structures, r²SCAN+rVV10 converged them, and any other method is a single point on those. This sort of step hasn't been checked against measurements. Where 17 saddles from the same search were set against experiments, mostly for small molecules on silicon and metals, r²SCAN+rVV10's energy from the gas was off by 0.38 eV on average (70% of their mean size), and too low in 16. RPBE has no dispersion term, so can put a state that dispersion binds, as it does a large adsorbed molecule, far too high. The methods' agreement is therefore also counted without it."], "members": [{"member": "Br₂", "note": "A path with no barrier was found."}, {"member": "CCl₄", "note": "Its path leads to CCl₃ (near the surface, with no covalent bond to it) + Cl (on 1 Ga), in a form 2.04 eV above the lowest product found in r²SCAN+rVV10. The barrier to that one wasn't calculated.", "r²SCAN+rVV10": -0.02, "HSE06-D3(BJ)": 0.17, "rev-vdW-DF2": 0.02, "RPBE": 0.9}, {"member": "CF₃I", "note": "Its own record lists a doubt. Its path leads to CF₂ (on 1 Ga) + F (on 1 Ga) + I (on 1 P), in a form 1.63 eV above the lowest product found in r²SCAN+rVV10. The barrier to that one wasn't calculated.", "r²SCAN+rVV10": 0.68, "HSE06-D3(BJ)": 0.8, "rev-vdW-DF2": 0.61, "RPBE": 1.49, "ωB97M-V": 1.02}, {"member": "CF₄", "note": "Its own record lists a doubt. Its path leads to CF₃ (near the surface, with no covalent bond to it) + F (on 1 Ga), in a form 2.71 eV above the lowest product found in r²SCAN+rVV10. The barrier to that one wasn't calculated.", "r²SCAN+rVV10": 1.8, "HSE06-D3(BJ)": 2.27, "rev-vdW-DF2": 1.77, "RPBE": 2.14}, {"member": "CHF₃", "r²SCAN+rVV10": 0.86, "HSE06-D3(BJ)": 1.17, "rev-vdW-DF2": 0.98, "RPBE": 1.66, "ωB97M-V": 1.14}, {"member": "CH₂F₂", "r²SCAN+rVV10": 0.42, "HSE06-D3(BJ)": 0.67, "rev-vdW-DF2": 0.54, "RPBE": 1.18, "ωB97M-V": 0.69}, {"member": "CH₃Cl", "r²SCAN+rVV10": 0.07, "HSE06-D3(BJ)": 0.15, "rev-vdW-DF2": 0.16, "RPBE": 0.89, "ωB97M-V": 0.33}, {"member": "COF₂", "r²SCAN+rVV10": -0.5, "HSE06-D3(BJ)": -0.35, "rev-vdW-DF2": -0.36, "RPBE": 0.26, "ωB97M-V": -0.35}, {"member": "ClF₃", "note": "A path with no barrier was found."}, {"member": "Cl₂", "note": "A path with no barrier was found."}, {"member": "F₂", "note": "A path with no barrier was found."}, {"member": "NF₃", "r²SCAN+rVV10": -0.13, "HSE06-D3(BJ)": 0.16, "rev-vdW-DF2": -0.06, "RPBE": 0.44, "ωB97M-V": 0.1}, {"member": "PF₃", "r²SCAN+rVV10": 0.02, "HSE06-D3(BJ)": 0.05, "rev-vdW-DF2": 0.12, "RPBE": 0.82, "ωB97M-V": 0.25}, {"member": "SF₄", "note": "A path with no barrier was found."}, {"member": "SF₆", "note": "Its value was withheld."}, {"member": "SOCl₂", "r²SCAN+rVV10": -0.74, "HSE06-D3(BJ)": -0.68, "rev-vdW-DF2": -0.71, "RPBE": 0.18}, {"member": "XeF₂", "note": "A path with no barrier was found."}], "agreement": {"margin": 0.03, "all methods but RPBE": {"on_each_member's_sign": {"agree": 7, "disagree": 1, "too_close_to_tell": 2}, "on_each_pair's_order": {"agree": 40, "disagree": 2, "too_close_to_tell": 3}}, "all methods": {"on_each_member's_sign": {"agree": 5, "disagree": 3, "too_close_to_tell": 2}, "on_each_pair's_order": {"agree": 40, "disagree": 2, "too_close_to_tell": 3}}, "HSE06-D3(BJ) against r²SCAN+rVV10": {"on_each_member's_sign": {"agree": 7, "disagree": 1, "too_close_to_tell": 2}, "on_each_pair's_order": {"agree": 40, "disagree": 2, "too_close_to_tell": 3}, "mean_difference": 0.195, "mean_absolute_difference_as_percent_of_the_mean_size": 37.2, "mean_absolute_difference_in_changes_between_members_as_percent_of_their_mean_size": 19.0}, "rev-vdW-DF2 against r²SCAN+rVV10": {"on_each_member's_sign": {"agree": 8, "disagree": 0, "too_close_to_tell": 2}, "on_each_pair's_order": {"agree": 45, "disagree": 0}, "mean_difference": 0.061, "mean_absolute_difference_as_percent_of_the_mean_size": 15.5, "mean_absolute_difference_in_changes_between_members_as_percent_of_their_mean_size": 9.5}, "ωB97M-V against r²SCAN+rVV10": {"on_each_member's_sign": {"agree": 5, "disagree": 1, "too_close_to_tell": 1}, "on_each_pair's_order": {"agree": 21, "disagree": 0}, "mean_difference": 0.251, "mean_absolute_difference_as_percent_of_the_mean_size": 65.7, "mean_absolute_difference_in_changes_between_members_as_percent_of_their_mean_size": 11.6}, "RPBE against r²SCAN+rVV10": {"on_each_member's_sign": {"agree": 5, "disagree": 3, "too_close_to_tell": 2}, "on_each_pair's_order": {"agree": 43, "disagree": 1, "too_close_to_tell": 1}, "mean_difference": 0.75, "mean_absolute_difference_as_percent_of_the_mean_size": 143.1, "mean_absolute_difference_in_changes_between_members_as_percent_of_their_mean_size": 21.5}}}, {"quantity": "the adsorption energy, in eV", "methods_and_checks": ["Plane-wave PAW DFT on slabs in the DFT code, with no zero-point terms. A learned potential proposed the structures, r²SCAN+rVV10 converged them, and any other method is a single point on those. This sort of step hasn't been checked against measurements. Where 17 saddles from the same search were set against experiments, mostly for small molecules on silicon and metals, r²SCAN+rVV10's energy from the gas was off by 0.38 eV on average (70% of their mean size), and too low in 16. RPBE has no dispersion term, so can put a state that dispersion binds, as it does a large adsorbed molecule, far too high. The methods' agreement is therefore also counted without it."], "members": [{"member": "Br₂", "r²SCAN+rVV10": -0.72, "HSE06-D3(BJ)": -0.73, "rev-vdW-DF2": -0.72, "RPBE": -0.17, "ωB97M-V": -0.33}, {"member": "CCl₄", "r²SCAN+rVV10": -0.47, "HSE06-D3(BJ)": -0.57, "rev-vdW-DF2": -0.42, "RPBE": 0.28}, {"member": "CF₃I", "note": "Its own record lists a doubt.", "r²SCAN+rVV10": -0.64, "HSE06-D3(BJ)": -0.75, "rev-vdW-DF2": -0.58, "RPBE": 0.04, "ωB97M-V": -0.57}, {"member": "CF₄", "note": "Its own record lists a doubt.", "r²SCAN+rVV10": -0.24, "HSE06-D3(BJ)": -0.18, "rev-vdW-DF2": -0.16, "RPBE": 0.17}, {"member": "CHF₃", "r²SCAN+rVV10": -0.33, "HSE06-D3(BJ)": -0.28, "rev-vdW-DF2": -0.23, "RPBE": 0.12, "ωB97M-V": -0.34}, {"member": "CH₂F₂", "r²SCAN+rVV10": -0.41, "HSE06-D3(BJ)": -0.35, "rev-vdW-DF2": -0.3, "RPBE": 0.1, "ωB97M-V": -0.42}, {"member": "CH₃Cl", "r²SCAN+rVV10": -0.59, "HSE06-D3(BJ)": -0.63, "rev-vdW-DF2": -0.5, "RPBE": 0.06, "ωB97M-V": -0.6}, {"member": "COF₂", "r²SCAN+rVV10": -0.57, "HSE06-D3(BJ)": -0.5, "rev-vdW-DF2": -0.4, "RPBE": 0.1, "ωB97M-V": -0.57}, {"member": "Cl₂", "r²SCAN+rVV10": -0.57, "HSE06-D3(BJ)": -0.46, "rev-vdW-DF2": -0.59, "RPBE": -0.07, "ωB97M-V": -0.1}, {"member": "NF₃", "r²SCAN+rVV10": -0.26, "HSE06-D3(BJ)": -0.2, "rev-vdW-DF2": -0.16, "RPBE": 0.23, "ωB97M-V": -0.26}, {"member": "PF₃", "r²SCAN+rVV10": -0.57, "HSE06-D3(BJ)": -0.59, "rev-vdW-DF2": -0.35, "RPBE": 0.14, "ωB97M-V": -0.45}, {"member": "SF₆", "note": "Its own record lists a doubt.", "r²SCAN+rVV10": -0.29, "HSE06-D3(BJ)": -0.28, "rev-vdW-DF2": -0.21, "RPBE": 0.2}, {"member": "SOCl₂", "r²SCAN+rVV10": -0.81, "HSE06-D3(BJ)": -0.85, "rev-vdW-DF2": -0.71, "RPBE": 0.19}, {"member": "XeF₂", "r²SCAN+rVV10": -0.73, "HSE06-D3(BJ)": -0.6, "rev-vdW-DF2": -0.62, "RPBE": -0.15}], "agreement": {"margin": 0.03, "all methods but RPBE": {"on_each_member's_sign": {"agree": 14, "disagree": 0}, "on_each_pair's_order": {"agree": 59, "disagree": 16, "too_close_to_tell": 16}}, "all methods": {"on_each_member's_sign": {"agree": 3, "disagree": 11}, "on_each_pair's_order": {"agree": 38, "disagree": 32, "too_close_to_tell": 21}}, "HSE06-D3(BJ) against r²SCAN+rVV10": {"on_each_member's_sign": {"agree": 14, "disagree": 0}, "on_each_pair's_order": {"agree": 73, "disagree": 3, "too_close_to_tell": 15}, "mean_difference": 0.0164, "mean_absolute_difference_as_percent_of_the_mean_size": 12.1, "mean_absolute_difference_in_changes_between_members_as_percent_of_their_mean_size": 39.2}, "rev-vdW-DF2 against r²SCAN+rVV10": {"on_each_member's_sign": {"agree": 14, "disagree": 0}, "on_each_pair's_order": {"agree": 76, "disagree": 1, "too_close_to_tell": 14}, "mean_difference": 0.0893, "mean_absolute_difference_as_percent_of_the_mean_size": 17.9, "mean_absolute_difference_in_changes_between_members_as_percent_of_their_mean_size": 30.5}, "ωB97M-V against r²SCAN+rVV10": {"on_each_member's_sign": {"agree": 9, "disagree": 0}, "on_each_pair's_order": {"agree": 18, "disagree": 8, "too_close_to_tell": 10}, "mean_difference": 0.113, "mean_absolute_difference_as_percent_of_the_mean_size": 23.2, "mean_absolute_difference_in_changes_between_members_as_percent_of_their_mean_size": 110.2}, "RPBE against r²SCAN+rVV10": {"on_each_member's_sign": {"agree": 3, "disagree": 11}, "on_each_pair's_order": {"agree": 57, "disagree": 16, "too_close_to_tell": 18}, "mean_difference": 0.603, "mean_absolute_difference_as_percent_of_the_mean_size": 117.2, "mean_absolute_difference_in_changes_between_members_as_percent_of_their_mean_size": 78.6}}}, {"quantity": "the reaction energy, in eV"}]}